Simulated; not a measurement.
{"formula": "In6GaBi4", "space_group": "P-6m2", "property": "plasma frequency and Fermi velocity", "method": {"name": "r²SCAN+rVV10", "program": "The DFT code and BoltzTraP2 26.3.1", "known_error": "In our tests on 28 metals, its plasma frequencies missed the measured ones by 13% in the median and were mostly too high, most of all in the magnets Fe and FeSn, at 1.7 and 2.6 times the measured."}, "notes": ["BoltzTraP2 interpolated the bands from 399 irreducible k-points. The sums over the Fermi surface are at 300 K, without spin–orbit coupling. The plasma frequency is Drude's, unscreened. All electrons are taken to have one mean free path λ, which isn't calculated. Correlations that make electrons heavier are left out."], "caution": "The crystal's structure or ground state is in some doubt; see the notes after the results.", "structure": {"cell": {"a": 10.672, "c": 3.226}, "sites": [["In", "3j", 0.5002, 0.4998, 0], ["In", "3k", 0.1414, 0.8586, 0.5], ["Ga", "1a", 0, 0, 0], ["Bi", "1c", "1/3", "2/3", 0], ["Bi", "3k", 0.8072, 0.1928, 0.5]], "relaxed_in": "r²SCAN+rVV10", "starting_structure": "a calculated one from the Alexandria database"}, "values": {"plasma_frequency_eV": 4.37, "rms_fermi_velocity_1e5_m_per_s": 6.98, "resistivity_times_mean_free_path_1e-16_ohm_m2": 20.1, "lowest_plasma_frequency_eV": 3.71, "highest_plasma_frequency_eV": 5.45, "resistivity_times_mean_free_path_along_best_axis_1e-16_ohm_m2": 13.1, "resistivity_times_mean_free_path_along_worst_axis_1e-16_ohm_m2": 27.5}, "ground_state": {"method": "r²SCAN+rVV10", "program": "dft", "energy_above_hull_meV_per_atom": 143, "magnetic_order": "none"}, "notes_on_the_results": {"notes": ["The plasma frequency is 3.71 eV in the ab plane and 5.45 along c, with a root mean square of 4.37. On their own k-mesh, these sums have 0.43 states per eV and atom at the Fermi level.", "The resistivity times λ is 27.5 × 10⁻¹⁶ Ω m² in the ab plane and 13.1 along c, with a harmonic mean of 20.1.", "The remaining notes are on the crystal's structure and ground state.", "The crystal's relaxation moved far from the starting structure."]}, "run_times": {"this_property": ["r²SCAN+rVV10 single point with band energies, 7 runs (11 atoms, 192 k-points): from 17 s (bands at 180 k-points) to 78 s (bands at 320 k-points) on 16 vCPUs, summing to 4.5 min.", "BoltzTraP2, band interpolation and Boltzmann transport, 4 runs (11 atoms, 9 bands): from 10 s (40 irreducible k-points) to 11 s (399 irreducible k-points) on 4 vCPUs (Intel Xeon), summing to 43 s.", "Together these used 74 vCPU-minutes."]}}